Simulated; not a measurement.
{"subject": "A step of wet etching: the Si–N bond of Si(NHSiH₃)₂F–NHSiH₃, attacked in water by H₃PO₄ with H₃O⁺, with 3 further water molecules", "context": "The cluster is a free molecule that stands for one site of silicon nitride, with no lattice to hold it. The etchant is met in hot phosphoric acid. Clusters and etchants are crossed systematically, so this needn't be a workable etch, and one step's rate isn't a film's etch rate.", "cluster_smiles": "F[Si:1](N[SiH3])(N[SiH3])[NH:2][SiH3]", "etchant_smiles": "[OH:3]P(O)(O)=O.[OH3+]", "numbered_atoms": "1 is the centre, 2 leaves it, and 3 or an atom like it attacks. Protons on N, O, S and halogens are free to move, so the names are of the starting forms.", "total_charge": 1, "method": {"search": "A learned potential (OrbMol-v2), with a correction for the solvent that we fitted to DFT, searched at random for the complexes, intermediates and saddles, with protons passing directly or by way of the other molecules. It kept only paths on which the named etchant breaks the named bond, though a water may bind the centre too, and which leave the cluster's other bonds whole. So an attack by another of the molecules, on another bond or on a capping group may be faster. Most of that search ran on a quicker network that we taught to copy the potential, which then refined the lowest. All structures are closed shells, so no path by way of radicals, or of the solid's own electrons and holes, was searched.", "structures_and_vibrations": "B3LYP-D4 in PySCF, in a C-PCM continuum of water with SMD's radii (but at least 2 Å for metals), then converged the lowest candidates, followed each saddle downhill to both its ends by relaxations in short steps, and gave the vibrations, by differences of its forces. Its basis is def2-SVP on H to F, and def2-TZVP on heavier atoms without the main groups' f functions, with diffuse functions on N, chalcogens and halogens. Every structure, vibration and energy here is from DFT or beyond. ", "energies": "Final energies are single points by PySCF, in the def2-TZVPD basis with density fitting, in SMD's continuum of water at 25 °C, with SMD18's radii for Br and I and at least 2 Å for each metal. Elements past Kr have def2's scalar-relativistic core potentials, and there is no other relativity, no spin–orbit coupling and no counterpoise correction. The second continuum is C-PCM, with 1.2 times the van der Waals radii (1.32 Å for H, and at least 2.4 Å for metals) and no surface tensions. The values in a vacuum are on the same structures. There most ions with two or more negative charges don't bind their last electrons, which only the basis holds in. CCSD(T) is a composite estimate of its basis limit in a vacuum, with ωB97M-V's solvation energy added: Hartree–Fock in quadruple zeta, MP2's correlation extrapolated from triple and quadruple zeta (both by PySCF), and Psi4's DLPNO-CCSD(T) less its local MP2 in triple zeta, with its normal cut-offs, but for a tight one on pairs and looser ones on triples. The bases are jun-cc-pV(n+d)Z for H, B to F and Al to Cl, cc-pwCVnZ for the d block, and aug-cc-pwCVnZ less its highest diffuse shell for the heavier p block, with core potentials from Cu on. The d block's outer cores and the heavier p block's d shells are correlated, and other cores are frozen. On 14 small reactions of ours, the local approximation was 0.014 eV (0.6% of their mean size) from canonical CCSD(T) on average, and at most 0.04 eV (3%), and bound every complex a little too weakly.", "charges_and_bond_orders": "Charges, Wiberg's bond orders (both in intrinsic atomic orbitals) and frontier levels are ωB97M-V's in SMD. Atoms are numbered by their lines in that point's own structure, and angles are in degrees.", "free_energies": "A free energy adds to each method's energy the zero-point and thermal terms of a rigid rotor and harmonic oscillator, with Grimme's free-rotor entropy for soft modes, at 1 mol/L. Each state is the lowest arrangement that was found for it, with no symmetry number or entropy of conformers, so values are for one bond. Changes of conformer and of hydrogen bonds, the moves of protons away from an intermediate's centre or within the reactants' and products' complexes, and a metal's uptake of water are all taken to be fast.", "barriers_and_rates": "The barrier is the largest rise in free energy along the path, from the separate reactants, their complex, or any intermediate that is reached before that rise's top. B3LYP-D4, with estimated thermal terms, judges which minima off the path are so reached. But where such a minimum seemed deep enough to raise the barrier, and its way in lay within about 30 kJ/mol of that top, ωB97M-V at 25 °C settles it for all methods. Every method's barrier is along the path that is lowest by ωB97M-V, which needn't be its own lowest. Rates are Eyring's, with no tunnelling or recrossing. The continuum is that of pure water at 25 °C at every temperature, which is a rough stand-in for a hot or concentrated bath, and its own entropy is counted in the energy. Bringing molecules together costs a gas's entropy here, so a barrier from the separate reactants probably grows too fast with temperature, by roughly 15 kJ/mol in 100 K, and these rates give no reliable activation energy."}, "known_errors": "These calculations missed their check against measurements, in every method. On 31 measured rates of molecules in water, ωB97M-V's barriers are 13 kJ/mol (17%) off on average, which is over a hundredfold in rate. It orders 49 of 53 clearly different pairs of molecules' rates rightly, but its differences are about as far off as the measured ones are large. Against 19 etch rates of Si, Ge and their compounds, each taken as one site's barrier, it's 27 kJ/mol (30%) off, and orders only 16 of 21 clear pairs rightly, so it doesn't predict selectivities. Its 22 activation energies are 30 kJ/mol (51%) too low on average. No molecule tested an oxidation, fluoride's attack on Si, or any bond of Si or Ge but Si–O, and nothing tested HfO₂, ZrO₂, a low-k film or any III–V compound but AlN. For Si–N bonds, ωB97M-V's barriers are 38 kJ/mol (40%) too low on average against six etch rates of silicon nitride, and they wrongly make it faster than silica in dilute HF. In our own tests, three new searches in place of the one, with an earlier and less thorough way of following them up, moved 102 barriers by 4 kJ/mol (6%) on average, 13 of them by over 10, and by at most 26. Converging and vibrating the structures again in a triple-zeta basis on every atom moved 21 smaller cases' barriers by 1.2 kJ/mol (1.4%) on average, and by at most 4. The forces leave out the grid's response. Adding it, on a finer grid, moved 34 structures' free energies by 0.3 kJ/mol on average (0.4% of a typical barrier), and by at most 3.", "separate_reactants": {"about": "The zero of every level is the cluster alone at 1 mol/L, and the etchant together with its waters at 1 mol/L, each in the continuum. That leaves out the coming together of H₃PO₄ and H₃O⁺ from a dilute bath, whose free energy is +10 kJ/mol by ωB97M-V at 1 mol/L, from three waters round each. The etchant's waters are arranged as in a further search, for forms with fewer hydrogen bonds, whose softer vibrations lower the free energy. ", "cluster": {"centre": "Si2", "centre's_charge": 1.86, "centre's_neighbours": [{"atoms": "Si2–N7", "group": "NH(Si), which leaves", "length_ang": 1.703, "bond_order": 0.79, "charge": -1.2, "hydrogen_bonds_accepted": 0}, {"atoms": "Si2–F1", "group": "F", "length_ang": 1.627, "bond_order": 0.61, "charge": -0.59, "hydrogen_bonds_accepted": 0, "angle_from_the_leaving_atom": 109}, {"atoms": "Si2–N3", "group": "NH(Si)", "length_ang": 1.703, "bond_order": 0.79, "charge": -1.2, "hydrogen_bonds_accepted": 0, "angle_from_the_leaving_atom": 111}, {"atoms": "Si2–N5", "group": "NH(Si)", "length_ang": 1.704, "bond_order": 0.79, "charge": -1.2, "hydrogen_bonds_accepted": 0, "angle_from_the_leaving_atom": 110}], "highest_filled_eV": -10.02, "lowest_empty_eV": 0.86}, "etchant_with_its_waters": {"molecules": "H₄PO₄⁺ + 4 H₂O", "highest_filled_eV": -12.009, "imaginary_modes_counted_as_real_per_cm": ["22i"]}}, "mechanism": "associative: the centre takes a new group, and the bond breaks afterwards", "lowest_path_found": [{"point": "the reactants' complex", "molecules": "Si₄H₁₃N₃F⁺ + H₃PO₄ + 4 H₂O", "free_energy_at_25_C_kJ_per_mol": {"ωB97M-V": 25.2, "PBE0-D3(BJ)": 19.8, "r²SCAN-D4": 26.3, "LC-ωPBE-D3(BJ)": 24.6, "ωB97M-V in C-PCM": 32.2}, "energy_without_thermal_terms_by_ωB97M-V_kJ_per_mol": -58.7, "centre": "Si2", "centre's_charge": 1.87, "centre's_neighbours": [{"atoms": "Si2–N7", "group": "NH(Si), which leaves", "length_ang": 1.687, "bond_order": 0.84, "charge": -1.19, "hydrogen_bonds_accepted": 0}, {"atoms": "Si2–F1", "group": "F", "length_ang": 1.612, "bond_order": 0.64, "charge": -0.57, "hydrogen_bonds_accepted": 0, "angle_from_the_leaving_atom": 107}, {"atoms": "Si2–N3", "group": "NH(Si)", "length_ang": 1.674, "bond_order": 0.88, "charge": -1.2, "hydrogen_bonds_accepted": 0, "angle_from_the_leaving_atom": 116}, {"atoms": "Si2–N5", "group": "NH₂(Si)", "length_ang": 1.811, "bond_order": 0.58, "charge": -0.99, "hydrogen_bonds_accepted": 0, "angle_from_the_leaving_atom": 111}]}, {"point": "saddle 1", "what": "Between the two ends of its descents, Si2–O11 forms.", "unstable_mode_per_cm": "43i", "that_mode_mostly_changes": ["Si2–O11"], "free_energy_at_25_C_kJ_per_mol": {"ωB97M-V": 34.6, "PBE0-D3(BJ)": 34.4, "r²SCAN-D4": 35.9, "LC-ωPBE-D3(BJ)": 35.4, "ωB97M-V in C-PCM": 48.9}, "energy_without_thermal_terms_by_ωB97M-V_kJ_per_mol": -58.9, "centre": "Si2", "centre's_charge": 1.88, "centre's_neighbours": [{"atoms": "Si2–N7", "group": "NH₂(Si), which leaves", "length_ang": 1.839, "bond_order": 0.55, "charge": -0.95, "hydrogen_bonds_accepted": 0}, {"atoms": "Si2–F1", "group": "F", "length_ang": 1.613, "bond_order": 0.64, "charge": -0.57, "hydrogen_bonds_accepted": 0, "angle_from_the_leaving_atom": 99}, {"atoms": "Si2–N3", "group": "NH(Si)", "length_ang": 1.68, "bond_order": 0.84, "charge": -1.19, "hydrogen_bonds_accepted": 0, "angle_from_the_leaving_atom": 109}, {"atoms": "Si2–N5", "group": "NH(Si)", "length_ang": 1.682, "bond_order": 0.86, "charge": -1.19, "hydrogen_bonds_accepted": 0, "angle_from_the_leaving_atom": 110}, {"atoms": "Si2–O11", "group": "O(P)", "length_ang": 2.953, "bond_order": 0.04, "charge": -1.02, "hydrogen_bonds_accepted": 2, "angle_from_the_leaving_atom": 79}], "other_imaginary_modes_counted_as_real_per_cm": ["10i"]}, {"point": "intermediate 1", "what": "an adduct", "molecules": "Si₄H₁₆PN₃O₄F⁺ + 4 H₂O", "free_energy_at_25_C_kJ_per_mol": {"ωB97M-V": 4.1, "PBE0-D3(BJ)": 2.0, "r²SCAN-D4": 2.9, "LC-ωPBE-D3(BJ)": 0.3, "ωB97M-V in C-PCM": 19.2}, "energy_without_thermal_terms_by_ωB97M-V_kJ_per_mol": -96.5, "note": "It's the same molecule as intermediate 2, but for its conformer and any protons away from the centre, with a like group named as the one that leaves. So no saddle need be crossed between them.", "centre": "Si2", "centre's_charge": 1.79, "centre's_neighbours": [{"atoms": "Si2–N7", "group": "NH₂(Si), which leaves", "length_ang": 1.875, "bond_order": 0.52, "charge": -0.94, "hydrogen_bonds_accepted": 0}, {"atoms": "Si2–F1", "group": "F", "length_ang": 1.711, "bond_order": 0.48, "charge": -0.63, "hydrogen_bonds_accepted": 0, "angle_from_the_leaving_atom": 88}, {"atoms": "Si2–N3", "group": "NH(Si)", "length_ang": 1.73, "bond_order": 0.77, "charge": -1.16, "hydrogen_bonds_accepted": 1, "angle_from_the_leaving_atom": 115}, {"atoms": "Si2–N5", "group": "NH(Si)", "length_ang": 1.712, "bond_order": 0.82, "charge": -1.17, "hydrogen_bonds_accepted": 0, "angle_from_the_leaving_atom": 114}, {"atoms": "Si2–O11", "group": "O(P)", "length_ang": 1.834, "bond_order": 0.44, "charge": -0.97, "hydrogen_bonds_accepted": 0, "angle_from_the_leaving_atom": 88}]}, {"point": "saddle 2", "what": "Between the two ends of its descents, Si2–N7 breaks.", "unstable_mode_per_cm": "47i", "that_mode_mostly_changes": ["Si2–N7"], "free_energy_at_25_C_kJ_per_mol": {"ωB97M-V": 17.2, "PBE0-D3(BJ)": 12.0, "r²SCAN-D4": 11.8, "LC-ωPBE-D3(BJ)": 18.3, "ωB97M-V in C-PCM": 33.7}, "energy_without_thermal_terms_by_ωB97M-V_kJ_per_mol": -65.9, "centre": "Si2", "centre's_charge": 1.9, "centre's_neighbours": [{"atoms": "Si2–N7", "group": "NH₂(Si), which leaves", "length_ang": 3.315, "bond_order": 0, "charge": -1.03, "hydrogen_bonds_accepted": 0}, {"atoms": "Si2–F1", "group": "F", "length_ang": 1.614, "bond_order": 0.63, "charge": -0.57, "hydrogen_bonds_accepted": 0, "angle_from_the_leaving_atom": 74}, {"atoms": "Si2–N3", "group": "NH(Si)", "length_ang": 1.705, "bond_order": 0.78, "charge": -1.18, "hydrogen_bonds_accepted": 1, "angle_from_the_leaving_atom": 68}, {"atoms": "Si2–N5", "group": "NH(Si)", "length_ang": 1.687, "bond_order": 0.83, "charge": -1.19, "hydrogen_bonds_accepted": 0, "angle_from_the_leaving_atom": 80}, {"atoms": "Si2–O11", "group": "O(P)", "length_ang": 1.646, "bond_order": 0.67, "charge": -0.96, "hydrogen_bonds_accepted": 0, "angle_from_the_leaving_atom": 176}], "other_imaginary_modes_counted_as_real_per_cm": ["35i"]}, {"point": "the products' complex", "molecules": "Si₃H₁₀PN₂O₄F + SiH₆N⁺ + 4 H₂O", "free_energy_at_25_C_kJ_per_mol": {"ωB97M-V": -32.8, "PBE0-D3(BJ)": -37.0, "r²SCAN-D4": -36.8, "LC-ωPBE-D3(BJ)": -34.5, "ωB97M-V in C-PCM": -24.1}, "energy_without_thermal_terms_by_ωB97M-V_kJ_per_mol": -123.6, "centre": "Si2", "centre's_charge": 1.91, "centre's_neighbours": [{"atoms": "Si2–N7", "group": "NH₃(Si), which leaves", "length_ang": 4.743, "bond_order": 0, "charge": -0.77, "hydrogen_bonds_accepted": 0}, {"atoms": "Si2–F1", "group": "F", "length_ang": 1.614, "bond_order": 0.62, "charge": -0.58, "hydrogen_bonds_accepted": 0}, {"atoms": "Si2–N3", "group": "NH(Si)", "length_ang": 1.687, "bond_order": 0.83, "charge": -1.2, "hydrogen_bonds_accepted": 0}, {"atoms": "Si2–N5", "group": "NH(Si)", "length_ang": 1.688, "bond_order": 0.83, "charge": -1.2, "hydrogen_bonds_accepted": 0}, {"atoms": "Si2–O12", "group": "O(P)", "length_ang": 1.659, "bond_order": 0.65, "charge": -0.97, "hydrogen_bonds_accepted": 0}], "imaginary_modes_counted_as_real_per_cm": ["8i"]}], "barrier": {"at_25_C_kJ_per_mol": {"ωB97M-V": 34.6, "PBE0-D3(BJ)": 34.4, "r²SCAN-D4": 35.9, "LC-ωPBE-D3(BJ)": 35.4, "ωB97M-V in C-PCM": 48.9}, "range_over_the_methods_kJ_per_mol": 14.5, "that_range_as_percent_of_ωB97M-V's_barrier": 42, "by_ωB97M-V_it_runs": "from the separate reactants to saddle 1", "its_parts_by_ωB97M-V_kJ_per_mol": {"energy_in_a_vacuum": -42.0, "the_continuum": -16.9, "zero_point_energy": 25.4, "thermal_enthalpy": -6.5, "minus_T_times_entropy": 74.6}, "the_same_rise_by_the_structures'_B3LYP-D4_kJ_per_mol": 34.1}, "rates": [{"celsius": 25, "barrier_by_ωB97M-V_kJ_per_mol": 34.6, "log10_of_the_rate_per_second_with_1_mol_per_L_of_etchant_with_its_parts_together": {"ωB97M-V": 6.7, "PBE0-D3(BJ)": 6.8, "r²SCAN-D4": 6.5, "LC-ωPBE-D3(BJ)": 6.6, "ωB97M-V in C-PCM": 4.2}}, {"celsius": 80, "barrier_by_ωB97M-V_kJ_per_mol": 47.5, "log10_of_the_rate_per_second_with_1_mol_per_L_of_etchant_with_its_parts_together": {"ωB97M-V": 5.8, "PBE0-D3(BJ)": 5.9, "r²SCAN-D4": 5.6, "LC-ωPBE-D3(BJ)": 5.7, "ωB97M-V in C-PCM": 3.7}}, {"celsius": 160, "barrier_by_ωB97M-V_kJ_per_mol": 66.1, "log10_of_the_rate_per_second_with_1_mol_per_L_of_etchant_with_its_parts_together": {"ωB97M-V": 5.0, "PBE0-D3(BJ)": 5.0, "r²SCAN-D4": 4.8, "LC-ωPBE-D3(BJ)": 4.9, "ωB97M-V in C-PCM": 3.3}}], "another_path": {"mechanism": "associative: the centre takes a new group, and the bond breaks afterwards", "points": ["the reactants' complex", {"point": "saddle 3", "what": "Between the two ends of its descents, Si2–O11 forms.", "unstable_mode_per_cm": "34i", "that_mode_mostly_changes": ["Si2–O11"], "free_energy_at_25_C_kJ_per_mol": {"ωB97M-V": 53.4, "PBE0-D3(BJ)": 47.0, "r²SCAN-D4": 50.2, "LC-ωPBE-D3(BJ)": 54.6, "ωB97M-V in C-PCM": 59.7}, "energy_without_thermal_terms_by_ωB97M-V_kJ_per_mol": -35.3, "centre": "Si2", "centre's_charge": 1.88, "centre's_neighbours": [{"atoms": "Si2–N7", "group": "NH(Si), which leaves", "length_ang": 1.693, "bond_order": 0.83, "charge": -1.19, "hydrogen_bonds_accepted": 1}, {"atoms": "Si2–F1", "group": "F", "length_ang": 1.605, "bond_order": 0.65, "charge": -0.56, "hydrogen_bonds_accepted": 0, "angle_from_the_leaving_atom": 107}, {"atoms": "Si2–N3", "group": "NH₂(Si)", "length_ang": 1.827, "bond_order": 0.57, "charge": -0.96, "hydrogen_bonds_accepted": 0, "angle_from_the_leaving_atom": 109}, {"atoms": "Si2–N5", "group": "NH(Si)", "length_ang": 1.678, "bond_order": 0.84, "charge": -1.21, "hydrogen_bonds_accepted": 0, "angle_from_the_leaving_atom": 120}, {"atoms": "Si2–O11", "group": "O(P)", "length_ang": 3.332, "bond_order": 0, "charge": -1.07, "hydrogen_bonds_accepted": 1, "angle_from_the_leaving_atom": 83}]}, {"point": "intermediate 2", "what": "an adduct", "molecules": "Si₄H₁₅PN₃O₄F + H₃O⁺ + 3 H₂O", "free_energy_at_25_C_kJ_per_mol": {"ωB97M-V": 5.3, "PBE0-D3(BJ)": 3.6, "r²SCAN-D4": 5.4, "LC-ωPBE-D3(BJ)": 2.6, "ωB97M-V in C-PCM": 31.1}, "energy_without_thermal_terms_by_ωB97M-V_kJ_per_mol": -100.7, "note": "It's the same molecule as intermediate 1, but for its conformer and any protons away from the centre, with a like group named as the one that leaves. So no saddle need be crossed between them.", "centre": "Si2", "centre's_charge": 1.79, "centre's_neighbours": [{"atoms": "Si2–N7", "group": "NH(Si), which leaves", "length_ang": 1.719, "bond_order": 0.78, "charge": -1.17, "hydrogen_bonds_accepted": 0}, {"atoms": "Si2–F1", "group": "F", "length_ang": 1.719, "bond_order": 0.47, "charge": -0.64, "hydrogen_bonds_accepted": 0, "angle_from_the_leaving_atom": 93}, {"atoms": "Si2–N3", "group": "NH(Si)", "length_ang": 1.72, "bond_order": 0.8, "charge": -1.16, "hydrogen_bonds_accepted": 0, "angle_from_the_leaving_atom": 130}, {"atoms": "Si2–N5", "group": "NH₂(Si)", "length_ang": 1.879, "bond_order": 0.51, "charge": -0.94, "hydrogen_bonds_accepted": 0, "angle_from_the_leaving_atom": 113}, {"atoms": "Si2–O13", "group": "O(P)", "length_ang": 1.821, "bond_order": 0.46, "charge": -0.97, "hydrogen_bonds_accepted": 0, "angle_from_the_leaving_atom": 88}], "imaginary_modes_counted_as_real_per_cm": ["43i"]}, "intermediate 1", "saddle 2", "the products' complex"], "barrier_at_25_C_kJ_per_mol": {"ωB97M-V": 53.4, "PBE0-D3(BJ)": 47.0, "r²SCAN-D4": 50.2, "LC-ωPBE-D3(BJ)": 54.6, "ωB97M-V in C-PCM": 59.7}}, "other_minima": [{"point": "intermediate 3", "what": "an adduct", "molecules": "Si₄H₁₆PN₃O₄F⁺ + 4 H₂O", "free_energy_at_25_C_kJ_per_mol": {"ωB97M-V": 4.4, "PBE0-D3(BJ)": 0.3, "r²SCAN-D4": 4.6, "LC-ωPBE-D3(BJ)": -1.4, "ωB97M-V in C-PCM": 13.0}, "energy_without_thermal_terms_by_ωB97M-V_kJ_per_mol": -102.5, "centre": "Si2", "centre's_charge": 1.82, "centre's_neighbours": [{"atoms": "Si2–N7", "group": "NH₂(Si), which leaves", "length_ang": 1.85, "bond_order": 0.57, "charge": -0.95, "hydrogen_bonds_accepted": 0}, {"atoms": "Si2–F1", "group": "F", "length_ang": 1.697, "bond_order": 0.5, "charge": -0.62, "hydrogen_bonds_accepted": 0, "angle_from_the_leaving_atom": 88}, {"atoms": "Si2–N3", "group": "NH₂(Si)", "length_ang": 1.86, "bond_order": 0.56, "charge": -0.94, "hydrogen_bonds_accepted": 0, "angle_from_the_leaving_atom": 118}, {"atoms": "Si2–N5", "group": "NH(Si)", "length_ang": 1.698, "bond_order": 0.85, "charge": -1.17, "hydrogen_bonds_accepted": 0, "angle_from_the_leaving_atom": 120}, {"atoms": "Si2–O11", "group": "O(P)", "length_ang": 1.771, "bond_order": 0.51, "charge": -0.98, "hydrogen_bonds_accepted": 0, "angle_from_the_leaving_atom": 92}]}], "ways_into_side_wells": [{"from": "intermediate 1", "to": "intermediate 3", "point": "saddle 4", "what": "Between the two ends of its descents, H31 moves from O16 to N3.", "unstable_mode_per_cm": "717i", "that_mode_mostly_changes": ["N3–H31", "O16–H31"], "free_energy_at_25_C_kJ_per_mol": {"ωB97M-V": 27.5, "PBE0-D3(BJ)": 19.3, "r²SCAN-D4": 18.5, "LC-ωPBE-D3(BJ)": 20.2, "ωB97M-V in C-PCM": 38.1}, "energy_without_thermal_terms_by_ωB97M-V_kJ_per_mol": -73.9, "centre": "Si2", "centre's_charge": 1.8, "centre's_neighbours": [{"atoms": "Si2–N7", "group": "NH₂(Si), which leaves", "length_ang": 1.87, "bond_order": 0.54, "charge": -0.94, "hydrogen_bonds_accepted": 0}, {"atoms": "Si2–F1", "group": "F", "length_ang": 1.718, "bond_order": 0.47, "charge": -0.62, "hydrogen_bonds_accepted": 0, "angle_from_the_leaving_atom": 87}, {"atoms": "Si2–N3", "group": "NH(Si)", "length_ang": 1.786, "bond_order": 0.66, "charge": -1.08, "hydrogen_bonds_accepted": 1, "angle_from_the_leaving_atom": 116}, {"atoms": "Si2–N5", "group": "NH(Si)", "length_ang": 1.705, "bond_order": 0.84, "charge": -1.17, "hydrogen_bonds_accepted": 0, "angle_from_the_leaving_atom": 121}, {"atoms": "Si2–O11", "group": "O(P)", "length_ang": 1.78, "bond_order": 0.5, "charge": -0.98, "hydrogen_bonds_accepted": 0, "angle_from_the_leaving_atom": 85}], "other_changing_bonds": [{"atoms": "N3–H31", "length_ang": 1.378, "bond_order": 0.35}, {"atoms": "O16–H31", "length_ang": 1.159, "bond_order": 0.48}]}, {"from": "intermediate 2", "to": "intermediate 3", "point": "saddle 5", "what": "Between the two ends of its descents, H26 moves from O14 to N7.", "unstable_mode_per_cm": "670i", "that_mode_mostly_changes": ["N7–H26", "O14–H26"], "free_energy_at_25_C_kJ_per_mol": {"ωB97M-V": 21.3, "PBE0-D3(BJ)": 13.0, "r²SCAN-D4": 12.1, "LC-ωPBE-D3(BJ)": 13.5, "ωB97M-V in C-PCM": 36.8}, "energy_without_thermal_terms_by_ωB97M-V_kJ_per_mol": -77.3, "centre": "Si2", "centre's_charge": 1.8, "centre's_neighbours": [{"atoms": "Si2–N7", "group": "NH(Si), which leaves", "length_ang": 1.783, "bond_order": 0.67, "charge": -1.07, "hydrogen_bonds_accepted": 1}, {"atoms": "Si2–F1", "group": "F", "length_ang": 1.708, "bond_order": 0.48, "charge": -0.63, "hydrogen_bonds_accepted": 0, "angle_from_the_leaving_atom": 89}, {"atoms": "Si2–N3", "group": "NH₂(Si)", "length_ang": 1.874, "bond_order": 0.53, "charge": -0.93, "hydrogen_bonds_accepted": 0, "angle_from_the_leaving_atom": 115}, {"atoms": "Si2–N5", "group": "NH(Si)", "length_ang": 1.708, "bond_order": 0.82, "charge": -1.16, "hydrogen_bonds_accepted": 0, "angle_from_the_leaving_atom": 127}, {"atoms": "Si2–O11", "group": "O(P)", "length_ang": 1.784, "bond_order": 0.49, "charge": -0.98, "hydrogen_bonds_accepted": 0, "angle_from_the_leaving_atom": 93}], "other_changing_bonds": [{"atoms": "N7–H26", "length_ang": 1.386, "bond_order": 0.34}, {"atoms": "O14–H26", "length_ang": 1.153, "bond_order": 0.49}]}], "net_reaction": {"about": "That bond's reaction with the neutral reagent, between separate molecules in the continuum with no explicit water, each at 1 mol/L but for water, which is pure. Against eight measured equilibria, ωB97M-V's net reactions are 28 kJ/mol (109%) too favourable for the four in which HF replaces a borate's OH, and 6 (47%) off on average for the rest.", "smiles": "F[Si](N[SiH3])(N[SiH3])N[SiH3] + O=P(O)(O)O >> N[SiH3] + O=P(O)(O)O[Si](F)(N[SiH3])N[SiH3]", "free_energy_at_25_C_kJ_per_mol": {"ωB97M-V": -28.6, "PBE0-D3(BJ)": -25.2, "r²SCAN-D4": -29.8, "LC-ωPBE-D3(BJ)": -26.6, "CCSD(T)": -29.2, "ωB97M-V in C-PCM": -28.7}, "energy_without_thermal_terms_by_ωB97M-V_kJ_per_mol": -34.6}, "other_saddles_or_held_points": {"about": "These are the structures' own B3LYP-D4 energies, with no thermal terms, above the reactants' complex. None is on the paths above.", "list": [{"between": ["the products' complex", "intermediate 3"], "is_a_saddle": false, "energy_kJ_per_mol": 3.7, "changing_bonds_ang": ["Si–N 3.42"]}, {"between": ["the reactants' complex", "intermediate 3"], "is_a_saddle": true, "energy_kJ_per_mol": 17.4, "changing_bonds_ang": ["Si–O 2.43"]}]}, "starts_in_the_search": 10239, "series": ["SiF–NHSiH₃, with F or NHSiH₃ on the centre, in which what changes is the number of NHSiH₃ groups on the centre", "Si(NHSiH₃)₂F–NHSiH₃ with each etchant"], "structures_ang": {"the separate cluster": ["F 2.335 0.497 1.567", "Si 1.005 0.212 0.675", "N 0.763 -1.472 0.594", "Si -0.725 -2.318 0.884", "N 1.253 0.856 -0.883", "Si 0.947 0.055 -2.392", "N -0.323 0.971 1.425", "Si -1.495 1.994 0.653", "H 1.566 -2.056 0.354", "H -1.124 -2.294 2.315", "H -0.524 -3.727 0.468", "H -1.836 -1.725 0.099", "H 1.613 1.810 -0.951", "H 1.922 -1.033 -2.667", "H 1.054 1.072 -3.465", "H -0.410 -0.544 -2.410", "H -0.460 0.817 2.426", "H -0.924 3.302 0.241", "H -2.584 2.236 1.629", "H -2.053 1.347 -0.560"], "the reactants' complex": ["F 3.677 1.330 0.310", "Si 2.421 0.530 -0.310", "N 1.081 1.483 -0.621", "Si 0.457 2.138 -2.110", "N 1.992 -0.559 1.071", "Si 3.054 -2.007 1.398", "N 3.003 -0.357 -1.622", "Si 2.186 -1.445 -2.719", "O -1.718 -0.333 -1.074", "P -1.730 -1.001 0.344", "O -2.907 -2.041 0.408", "O -2.139 0.090 1.396", "O -0.434 -1.678 0.609", "O -0.440 1.978 1.858", "O 1.615 1.032 3.395", "O -3.923 0.861 -1.691", "O -5.287 -1.031 -0.167", "H 0.520 1.742 0.206", "H 1.315 3.235 -2.630", "H -0.892 2.673 -1.824", "H 0.388 1.091 -3.155", "H 1.902 0.011 1.950", "H 2.740 -2.992 0.348", "H 2.684 -2.482 2.744", "H 4.452 -1.542 1.332", "H 4.015 -0.290 -1.764", "H 0.794 -1.579 -2.241", "H 2.201 -0.923 -4.106", "H 2.861 -2.765 -2.705", "H -2.556 0.190 -1.327", "H -3.826 -1.685 0.209", "H 1.010 -0.935 0.902", "H -0.812 2.817 2.167", "H 0.252 1.717 2.513", "H -1.472 0.838 1.575", "H 2.325 1.652 3.626", "H 1.412 0.556 4.217", "H -4.548 0.300 -1.177", "H -4.003 1.751 -1.313", "H -5.886 -1.633 -0.638", "H -5.783 -0.735 0.614"], "saddle 1": ["F 0.930 -2.623 -2.651", "Si 0.750 -1.529 -1.480", "N -0.843 -1.606 -0.953", "Si -2.128 -2.761 -1.163", "N 2.048 -1.704 -0.423", "Si 2.324 -1.370 1.268", "N 0.966 0.002 -2.476", "Si -0.545 0.861 -3.085", "O -1.463 2.512 0.766", "P 0.013 1.993 0.802", "O 0.132 0.527 0.547", "O 0.734 2.896 -0.255", "O 0.642 2.431 2.174", "O -3.292 0.718 0.963", "O 2.870 1.789 -1.252", "O -1.497 -0.715 2.457", "O -0.247 1.044 4.183", "H -1.050 -0.848 -0.294", "H -2.272 -3.647 0.019", "H -3.400 -2.022 -1.348", "H -1.832 -3.586 -2.355", "H 2.895 -2.033 -0.896", "H 2.778 0.015 1.531", "H 1.123 -1.682 2.066", "H 3.423 -2.284 1.673", "H 1.534 -0.252 -3.302", "H -1.235 -0.130 -3.931", "H -0.042 2.010 -3.861", "H -1.333 1.267 -1.916", "H -2.198 1.798 0.801", "H -0.808 -0.461 1.802", "H 1.613 2.538 -0.595", "H 1.590 0.668 -1.963", "H -3.490 0.280 0.121", "H -2.813 0.045 1.505", "H 3.495 1.419 -0.607", "H 3.404 2.314 -1.870", "H -0.778 0.349 3.725", "H -1.419 -1.676 2.563", "H -0.881 1.539 4.726", "H 0.302 1.915 2.984"], "intermediate 1": ["F 0.514 -2.463 -1.778", "Si 0.517 -1.050 -0.813", "N -1.202 -1.144 -0.646", "Si -2.244 -2.366 -1.323", "N 1.768 -1.642 0.196", "Si 2.734 -0.827 1.379", "N 1.116 -0.094 -2.310", "Si -0.157 0.633 -3.399", "O -1.523 1.973 0.288", "P -0.001 1.873 0.537", "O 0.568 0.525 0.126", "O 0.628 3.004 -0.320", "O 0.338 2.166 2.016", "O -3.136 0.966 1.923", "O 2.774 2.192 -1.504", "O -1.714 -1.333 2.301", "O -0.362 0.513 3.772", "H -1.688 -0.306 -0.330", "H -1.921 -3.710 -0.787", "H -3.623 -2.007 -0.902", "H -2.214 -2.429 -2.804", "H 2.072 -2.589 -0.026", "H 3.389 0.397 0.852", "H 1.985 -0.452 2.600", "H 3.801 -1.784 1.773", "H 1.690 -0.736 -2.874", "H -0.914 -0.493 -3.970", "H 0.573 1.395 -4.431", "H -0.985 1.506 -2.552", "H -2.194 1.562 0.987", "H -1.419 -1.489 1.379", "H 1.502 2.760 -0.783", "H 1.765 0.665 -2.016", "H -3.997 0.825 1.500", "H -2.776 0.065 2.112", "H 3.470 1.950 -0.871", "H 3.196 2.772 -2.158", "H -0.795 -0.239 3.295", "H -2.016 -2.190 2.640", "H 0.048 1.465 2.744", "H 0.434 0.137 4.179"], "saddle 2": ["F -1.198 0.946 -0.904", "Si 0.141 0.123 -0.540", "N -0.333 -1.439 -0.048", "Si 0.518 -2.434 1.120", "N 1.311 0.292 -1.744", "Si 2.809 1.176 -1.638", "N -1.308 -1.547 -3.010", "Si -0.310 -2.609 -3.949", "O 0.132 3.176 1.538", "P 0.610 1.772 2.036", "O 0.815 0.867 0.765", "O 2.036 2.053 2.568", "O -0.321 1.129 3.006", "O -2.401 3.124 0.734", "O 3.703 0.129 2.435", "O -3.026 -1.043 0.958", "O -2.788 1.063 2.349", "H -0.697 -1.959 -0.856", "H 0.363 -1.842 2.466", "H -0.096 -3.780 1.074", "H 1.967 -2.539 0.815", "H 1.173 -0.226 -2.612", "H 2.569 2.583 -1.236", "H 3.739 0.573 -0.649", "H 3.432 1.133 -2.981", "H -1.442 -0.600 -3.368", "H 0.998 -1.931 -4.135", "H -0.836 -2.967 -5.296", "H -0.127 -3.862 -3.175", "H -0.831 3.227 1.254", "H -2.112 -1.236 0.634", "H 2.706 1.269 2.527", "H -2.216 -1.906 -2.708", "H -2.402 2.849 -0.199", "H -2.948 3.926 0.781", "H 3.870 -0.075 1.499", "H 3.327 -0.687 2.805", "H -2.921 0.197 1.790", "H -3.282 -1.813 1.491", "H -2.806 1.842 1.715", "H -1.817 1.047 2.683"], "the products' complex": ["F 0.238 -3.164 -2.031", "Si 0.800 -1.833 -1.310", "N 1.948 -2.150 -0.114", "Si 1.792 -2.544 1.576", "N 1.397 -0.834 -2.533", "Si 2.494 0.513 -2.440", "N 1.834 1.691 1.690", "Si 1.375 3.333 0.981", "O -0.466 0.032 1.570", "P -1.095 0.018 0.145", "O -2.583 0.043 0.109", "O -0.583 -1.293 -0.571", "O -0.377 1.222 -0.529", "O -3.980 -1.184 2.138", "O -1.608 -1.224 3.394", "O -3.669 0.781 -2.326", "O -1.254 1.900 -2.800", "H 2.907 -2.209 -0.464", "H 0.392 -2.935 1.846", "H 2.701 -3.674 1.885", "H 2.163 -1.404 2.450", "H 0.982 -0.987 -3.456", "H 3.692 0.274 -3.285", "H 1.846 1.762 -2.909", "H 2.913 0.661 -1.029", "H 1.030 1.025 1.699", "H -0.019 3.566 1.387", "H 1.586 3.245 -0.470", "H 2.312 4.274 1.624", "H -0.933 -0.518 2.347", "H -1.252 -2.125 3.450", "H 2.590 1.230 1.164", "H -3.570 -0.775 1.340", "H -0.779 1.450 -3.516", "H -4.324 -2.040 1.838", "H 2.162 1.766 2.663", "H -2.532 -1.320 3.029", "H -3.886 -0.010 -2.843", "H -3.378 0.443 -1.447", "H -2.161 1.491 -2.777", "H -0.702 1.501 -1.478"], "saddle 3": ["F 0.146 -2.584 2.411", "Si 0.295 -1.346 1.402", "N -1.163 -0.335 1.839", "Si -0.946 0.882 3.205", "N 1.661 -0.458 1.807", "Si 2.893 -0.638 3.022", "N 0.105 -1.948 -0.169", "Si 0.415 -3.592 -0.709", "O 0.680 0.092 -2.268", "P 0.671 1.523 -1.623", "O 1.075 1.473 -0.195", "O -0.759 2.144 -1.851", "O 1.614 2.372 -2.543", "O -2.582 -1.449 -1.404", "O 2.368 4.703 -1.676", "O -1.265 -0.722 -3.695", "O -2.472 0.982 -0.272", "H -1.545 0.192 1.006", "H -0.268 0.161 4.297", "H -0.147 1.983 2.647", "H -2.315 1.295 3.566", "H 1.788 0.324 1.144", "H 3.017 0.615 3.808", "H 4.210 -0.933 2.406", "H 2.499 -1.752 3.912", "H -1.822 -1.763 -0.870", "H -0.455 -4.513 0.056", "H 0.086 -3.636 -2.150", "H 1.830 -3.992 -0.511", "H -1.869 -1.020 -2.972", "H -1.941 -0.974 2.072", "H -1.471 1.756 -1.246", "H 0.338 -1.255 -0.898", "H -3.278 -2.117 -1.303", "H -1.744 -0.020 -4.163", "H 1.620 5.237 -1.362", "H 2.958 4.627 -0.908", "H -2.736 0.140 -0.723", "H -0.091 -0.164 -2.902", "H 1.891 3.278 -2.180", "H -3.289 1.430 -0.005"], "intermediate 2": ["F 0.068 -1.352 -2.411", "Si 0.543 -0.867 -0.832", "N 1.207 0.589 -1.463", "Si 1.324 1.047 -3.126", "N -1.285 -0.860 -0.396", "Si -1.996 -2.482 0.004", "N 1.308 -2.374 -0.516", "Si 2.158 -2.883 0.904", "O 0.842 0.173 3.328", "P 0.495 0.696 1.900", "O 1.461 1.932 1.790", "O -0.954 1.074 1.728", "O 0.911 -0.384 0.885", "O -2.342 1.289 -2.116", "O -1.592 2.725 -0.093", "O 0.831 3.747 -0.086", "O -0.495 -1.897 4.105", "H -0.708 3.177 -0.254", "H 2.022 2.360 -3.155", "H 2.093 0.091 -3.961", "H -0.003 1.231 -3.773", "H -1.803 -0.417 -1.176", "H -3.442 -2.258 0.209", "H -1.343 -2.935 1.244", "H -1.745 -3.381 -1.135", "H 1.333 -3.024 -1.299", "H 1.286 -3.023 2.095", "H 3.293 -1.998 1.269", "H 2.713 -4.228 0.594", "H 0.313 -0.644 3.633", "H 1.245 2.607 1.083", "H -1.443 -0.222 0.406", "H -1.789 1.383 -2.911", "H -3.249 1.479 -2.408", "H -1.862 2.197 -0.923", "H 0.867 4.663 0.235", "H -1.395 2.050 0.664", "H 1.393 3.726 -0.878", "H 1.675 1.214 -0.812", "H -0.508 -2.542 3.379", "H -1.428 -1.681 4.265"], "intermediate 3": ["F 0.024 -2.260 2.039", "Si 0.242 -0.752 1.293", "N -1.379 -0.229 2.040", "Si -1.412 1.388 2.906", "N 1.728 -0.437 2.051", "Si 2.812 0.900 1.809", "N 0.213 -1.640 -0.330", "Si 1.094 -3.235 -0.430", "O 0.541 0.657 -2.006", "P 0.071 1.536 -0.892", "O 0.241 0.823 0.484", "O -1.428 1.982 -1.002", "O 0.810 2.906 -0.810", "O -2.300 -1.952 -1.561", "O 3.218 3.091 -1.707", "O -1.144 -0.734 -3.651", "O -3.091 0.163 -0.166", "H -2.096 -0.160 1.273", "H -0.084 1.599 3.504", "H -1.768 2.411 1.912", "H -2.457 1.241 3.939", "H 2.058 -1.159 2.691", "H 4.001 0.630 2.656", "H 2.225 2.199 2.212", "H 3.253 1.008 0.397", "H -0.778 -1.828 -0.632", "H 0.175 -4.283 0.042", "H 1.415 -3.403 -1.862", "H 2.317 -3.125 0.384", "H -1.971 -1.583 -2.425", "H -1.724 -0.969 2.664", "H -2.118 1.296 -0.717", "H 0.549 -0.999 -1.077", "H -2.758 -2.782 -1.760", "H -1.708 -0.117 -4.142", "H 3.767 2.372 -1.352", "H 3.261 2.985 -2.671", "H -2.978 -0.662 -0.711", "H -0.544 -0.165 -3.110", "H 1.763 2.937 -1.173", "H -4.040 0.349 -0.108"], "saddle 4": ["F 0.769 -2.362 -0.959", "Si 0.406 -0.735 -0.542", "N -1.316 -1.185 -0.386", "Si -2.000 -2.531 -1.331", "N 1.498 -0.778 0.766", "Si 2.446 -2.121 1.311", "N 0.988 -0.253 -2.252", "Si -0.125 0.766 -3.286", "O -1.003 3.153 0.434", "P 0.278 2.254 0.465", "O -0.026 0.982 -0.364", "O 1.292 3.130 -0.359", "O 0.753 1.928 1.845", "O -2.883 2.225 1.957", "O 3.085 1.605 -1.577", "O -1.532 -1.692 2.090", "O -1.081 0.563 3.244", "H -1.919 -0.358 -0.433", "H -1.674 -3.812 -0.674", "H -3.467 -2.323 -1.330", "H -1.501 -2.510 -2.724", "H 1.540 0.057 1.353", "H 3.194 -1.655 2.506", "H 1.624 -3.293 1.706", "H 3.427 -2.577 0.294", "H 1.299 -1.087 -2.766", "H 0.168 0.368 -4.678", "H 0.213 2.177 -3.044", "H -1.512 0.436 -2.918", "H -1.771 2.809 1.013", "H -1.451 -1.481 0.953", "H 2.021 2.608 -0.813", "H 1.852 0.317 -2.097", "H -3.522 1.688 1.461", "H -2.379 1.586 2.513", "H 3.762 1.252 -0.977", "H 3.576 2.025 -2.302", "H -2.445 -1.957 2.296", "H -1.349 -0.819 2.593", "H -0.913 0.563 4.199", "H -0.320 1.042 2.813"], "saddle 5": ["F 0.110 -1.561 2.613", "Si 0.552 -0.574 1.291", "N -1.093 0.294 1.518", "Si -1.019 1.771 2.597", "N 1.911 0.067 2.103", "Si 3.096 1.184 1.502", "N 0.507 -2.011 0.236", "Si 1.124 -3.561 0.867", "O 0.527 -0.239 -2.494", "P 0.344 0.849 -1.493", "O 0.876 0.524 -0.077", "O -1.168 1.217 -1.228", "O 1.092 2.140 -1.968", "O -1.893 -2.314 -0.525", "O 0.876 4.239 -0.455", "O -1.606 -1.746 -3.013", "O -2.934 0.648 -3.003", "H -1.462 0.588 0.595", "H -0.579 1.299 3.921", "H -0.067 2.698 1.966", "H -2.391 2.315 2.627", "H 2.093 -0.312 3.031", "H 2.547 2.540 1.262", "H 3.755 0.722 0.256", "H 4.132 1.293 2.562", "H -0.809 -2.216 -0.144", "H 1.538 -4.346 -0.319", "H 2.286 -3.349 1.757", "H 0.039 -4.265 1.581", "H -1.852 -2.176 -1.540", "H -1.781 -0.366 1.905", "H -1.850 1.044 -1.972", "H 0.916 -1.814 -0.685", "H -2.227 -3.212 -0.358", "H -0.742 -1.254 -2.924", "H 1.160 3.990 0.440", "H -0.051 4.509 -0.354", "H -2.860 1.149 -3.831", "H -1.469 -2.454 -3.661", "H 0.997 2.956 -1.371", "H -2.626 -0.263 -3.216"]}, "run_times": ["search by a learned potential (OrbMol-v2) plus a model of solvation (41 atoms): 765 s on 32 vCPUs (AMD EPYC).", "convergence of saddles, with the descents to their ends, by B3LYP-D4 in C-PCM water, in PySCF, 7 runs (41 atoms): 968 to 2,814 s each on 16 vCPUs (AMD EPYC, Intel Xeon).", "relaxation of the lowest candidates by B3LYP-D4 in C-PCM water, in PySCF, 8 runs (41 atoms): 759 to 1,839 s each on 16 vCPUs (AMD EPYC, Intel Xeon).", "vibrations by B3LYP-D4 in C-PCM water, in PySCF, 22 runs (41 atoms): 1,005 to 3,474 s each on 32 vCPUs (AMD EPYC, Intel Xeon).", "def2-TZVPD single points in PySCF, in four functionals in SMD water, and in ωB97M-V also in C-PCM and a vacuum, 14 runs (41 atoms): 802 to 1,425 s each on 16 vCPUs (AMD EPYC, Intel Xeon).", "search by a learned potential (OrbMol-v2) plus a model of solvation, 4 runs (20 to 21 atoms): 217 to 1,065 s each on 16 vCPUs (AMD EPYC, Intel Xeon).", "relaxation of the lowest candidates by B3LYP-D4 in C-PCM water, in PySCF, 4 runs (20 to 21 atoms): 169 to 386 s each on 8 vCPUs (AMD EPYC).", "vibrations by B3LYP-D4 in C-PCM water, in PySCF, 4 runs (20 to 21 atoms): 279 to 576 s each on 16 vCPUs (AMD EPYC, Intel Xeon).", "def2-TZVPD single points in PySCF, in four functionals in SMD water, and in ωB97M-V also in C-PCM and a vacuum, 6 runs (7 to 21 atoms): 45 to 701 s each on 4 vCPUs (AMD EPYC, Intel Xeon).", "search by a learned potential (OrbMol-v2) plus a model of solvation, 2 runs (7 to 8 atoms): 22 to 161 s each on 4 vCPUs (AMD EPYC).", "relaxation of the lowest candidates by B3LYP-D4 in C-PCM water, in PySCF, 2 runs (7 to 8 atoms): 19 to 66 s each on 4 vCPUs (AMD EPYC).", "vibrations by B3LYP-D4 in C-PCM water, in PySCF, 2 runs (7 to 8 atoms): 32 to 79 s each on 4 vCPUs (AMD EPYC)."]}